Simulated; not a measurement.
{"subject": "Segregation of Ti to the coincidence interface of Mo(001) with TiN(001)", "series": ["Guests at the coincidence interface of Mo(001) with TiN(001), in which the guest changes", "Ti at the interfaces of Mo (bcc), in which the other material or the faces that meet changes"], "method": "Plane-wave PAW r²SCAN, at a cutoff of 510 eV, with no spin–orbit coupling, zero-point energy or entropy. The periodic cell has 146 sites and one guest for every 0.79 nm² of the interface, 8.9 Å from its images. Its size is fixed, and its second interface, whose atoms are held, is 15.0 Å away across the Mo. The learned potential PET-MAD proposed forms at the interface from 34 starts. r²SCAN relaxed 7 of those forms, mostly the likeliest to be lowest. The perfect crystal, in a cell of 128 sites, was searched likewise. The starts had the guest both on sites and in holes, and an atom that it replaces goes to the perfect crystal. The interface has more symmetry than the whole cell, so some of the forms that were relaxed may be near copies. Only the lowest of any that match is listed. A guest beside a vacancy wasn't tried, and a large one may lie lower there. Nor was it tried on the sites of the TiN or inside that, where it may lie lower. Relaxations ran to 0.015 eV/Å, looser than the program's default, on 5 k-points with a Gaussian smearing of 0.25 eV. Each energy is a single point on 33 k-points, at a smearing of 0.15 eV, with a search for lower electronic states, extrapolated to no smearing. In those the program solves a few k-points and interpolates to the rest, which isn't its default, and the search's trials take a coarser mesh. The other cells' meshes are about as dense. The other methods are such single points on r²SCAN's lowest structures, scaled to their own volume of Mo: PBEsol (480 eV, lengths × 0.9932) and RPBE (480 eV, lengths × 1.008). Neighbours are an element's atoms up to 1.25 times as far as its nearest. A segregation energy is a form's energy less that of the guest's lowest form in the perfect crystal, so a negative one means that the interface binds it. Whether the guest would dissolve or precipitate isn't tested.", "known_errors": "In our tests on 6 cases at interfaces, twice the area moved the lowest segregation energy by 0.04 eV on average (8% of the mean size, and at most 0.11 eV), and the change in the work of separation by 0.07 eV on average (8% of the mean size, and at most 0.18 eV). Harder searches on other potentials found a form over 0.05 eV lower, in the bulk or at the interface, in none of 20 random cases, and on the faces in 4 of 20. None of those tests had a compound wire or SiO2. ", "lab_check": "Too few measurements could be compared to pass or fail our segregation energies at interfaces. Against the only one, a loosely measured enthalpy at Al's interface with Al₂O₃, r²SCAN bound the guest too weakly, by 57% of the measured size.", "clean_interface": {"method": "r²SCAN", "surface_cells_of_wire_and_partner": [8, 9], "angle_between_their_shortest_lattice_vectors_deg": 45.0, "wire_strain_percent": 0, "partner_principal_strains_percent": [-0.7, -0.7], "wire_thickness_A": 15.0, "partner_thickness_A": 8.7, "wire_atoms_in_a_full_layer": 8, "wire_atoms_added_at_the_interface": 2, "wires_outer_layers": [{"atoms": 10, "spacing_from_the_partners_first_layer_A": 2.23}], "pairs_across_the_interface": {"Mo-N": {"shortest_A": 2.03, "within_2.7_A": {"pairs_per_nm2": 11.3, "mean_A": 2.19}}, "Mo-Ti": {"shortest_A": 2.56, "within_3.77_A": {"pairs_per_nm2": 46.6, "mean_A": 3.04}}}, "work_of_separation_J_m2": 2.38, "parted_face": "The faces keep the interface's own arrangement or number of atoms, so they aren't both perfect.", "work_of_adhesion_against_a_perfect_face_J_m2": 2.26, "work_of_parting_one_layer_within_the_wire_J_m2": 4.89, "found_by": "learned potentials' searches over translations and the number of the wire's atoms, with the lowest forms relaxed in r²SCAN. The orientation and termination were chosen, and the interface was kept sharp."}, "in_the_perfect_crystal": [{"form": "in place of Mo", "r²SCAN": {"site_without_the_guest": {"neighbours": "14 Mo at a mean 2.91 Å", "Voronoi_volume_A3": 15.6}, "guest_to_neighbours_A": {"Mo": [2.74, 2.74, 2.74, 2.74, 2.74, 2.74, 2.74, 2.74, 3.14, 3.14, 3.14, 3.14, 3.14, 3.14]}, "guest_Voronoi_volume_A3": 15.8, "largest_move_of_the_host_A": 0.01, "guest_Bader_charge_e": 1.21, "guest_Hirshfeld_moment_muB": 0.0}, "PBEsol": {"guest_Hirshfeld_moment_muB": 0.0}, "RPBE": {"guest_Hirshfeld_moment_muB": 0.0}}], "at_the_interface": [{"form": "in place of Mo, 1.3 Å from the plane (the roomiest site)", "r²SCAN": {"site_without_the_guest": {"neighbours": "1 N at a mean 2.35 Å, 9 Mo at a mean 3.00 Å and 4 Ti at a mean 3.19 Å", "Voronoi_volume_A3": 17.7}, "guest_to_neighbours_A": {"N": [2.3], "Mo": [2.82, 2.82, 2.82, 2.82, 3.18, 3.18, 3.18, 3.18, 3.38, 3.47, 3.48, 3.48, 3.49], "Ti": [3.15, 3.15, 3.15, 3.15]}, "guest_Voronoi_volume_A3": 18.0, "largest_move_of_the_host_A": 0.06, "guest_Bader_charge_e": 1.31, "guest_Hirshfeld_moment_muB": 0.0, "segregation_energy_eV": -0.25}, "PBEsol": {"guest_Hirshfeld_moment_muB": 0.0}, "RPBE": {"guest_Hirshfeld_moment_muB": 0.0}}, {"form": "in place of Mo, 1.2 Å from the plane", "r²SCAN": {"site_without_the_guest": {"neighbours": "1 N at a mean 2.30 Å, 7 Mo at a mean 2.82 Å and 4 Ti at a mean 3.15 Å", "Voronoi_volume_A3": 16.3}, "guest_to_neighbours_A": {"N": [2.25], "Mo": [2.64, 2.65, 2.71, 2.71, 2.87, 3.19, 3.19], "Ti": [2.75, 3.17, 3.18, 3.36]}, "guest_Voronoi_volume_A3": 16.5, "largest_move_of_the_host_A": 0.05, "guest_Bader_charge_e": 1.13, "guest_Hirshfeld_moment_muB": 0.0, "segregation_energy_eV": -0.01}}, {"form": "in place of Mo, 0.8 Å from the plane (the tightest site)", "r²SCAN": {"site_without_the_guest": {"neighbours": "1 N at a mean 2.04 Å and 4 Mo at a mean 2.58 Å", "Voronoi_volume_A3": 15.1}, "guest_to_neighbours_A": {"N": [2.02], "Mo": [2.51, 2.6, 2.6, 2.67, 3.13]}, "guest_Voronoi_volume_A3": 15.2, "largest_move_of_the_host_A": 0.06, "guest_Bader_charge_e": 1.06, "guest_Hirshfeld_moment_muB": 0.0, "segregation_energy_eV": 0.14}}, {"form": "in place of Mo, 1.8 Å from the plane", "r²SCAN": {"site_without_the_guest": {"neighbours": "1 Ti at a mean 2.56 Å, 9 Mo at a mean 2.73 Å and 4 N at a mean 3.54 Å", "Voronoi_volume_A3": 15.3}, "guest_to_neighbours_A": {"Mo": [2.6, 2.6, 2.6, 2.61, 2.8, 2.89, 2.9, 2.9, 2.91], "Ti": [2.82], "N": [3.48, 3.48, 3.49, 3.49]}, "guest_Voronoi_volume_A3": 16.4, "largest_move_of_the_host_A": 0.32, "guest_Bader_charge_e": 0.85, "guest_Hirshfeld_moment_muB": 0.0, "segregation_energy_eV": 0.45}}], "lowest_form": {"segregation_energy_eV": {"r²SCAN": -0.25, "PBEsol": -0.22, "RPBE": -0.26}, "agreement": "The methods agree on the sign. In r²SCAN, PBEsol and RPBE the interface binds the guest. They span 0.04 eV, or 15% of the largest."}, "cohesion": {"method": "The cell is parted between its two materials by 13 Å of vacuum, with a dipole correction, and relaxed. The change in the work of separation is the guest's energy on the faces less that in its lowest form at the interface (Rice and Wang's measure), so a positive one strengthens it and a negative one embrittles it. This is ideal brittle parting, with no plasticity, and it matters only as far as the guest gathers there. r²SCAN relaxed 4 of the potential's forms on the faces. Some places that would also draw an added Mo atom out of the perfect crystal aren't counted for an added guest. The two materials stay joined at the cell's second interface.", "lab_check": "This sort missed its lab check, of the sign of a guest's effect on adhesion. With the guest in the lowest form that counted on either face, r²SCAN (in some cases r²SCAN+rVV10) had the right sign in 12 of 13 cases where it lowers a measured adhesion, and in 6 of 11 where it raises one (3 of 11 before we found values on oxides' faces unsound, and stopped counting them). With the guest kept on the wire's face those were 9 of 13 and 9 of 11. Most of the measurements are loose, and a bare face can be far more reactive than a real one.", "with_the_guest_on_the_face_of_the_wire": {"form": "in place of Mo, 1.2 Å beneath the outermost plane of the face of Mo, though open to the vacuum", "r²SCAN": {"site_without_the_guest": {"neighbours": "11 Mo at a mean 2.85 Å"}, "guest_to_neighbours_A": {"Mo": [2.63, 2.64, 2.76, 2.77, 2.78, 2.78, 3.0, 3.04, 3.05, 3.15, 3.19]}, "largest_move_of_the_host_A": 0.12, "guest_Bader_charge_e": 1.17, "guest_Hirshfeld_moment_muB": 0.0, "change_in_work_function_eV": 0.0, "segregation_energy_eV": -0.31}, "PBEsol": {"guest_Hirshfeld_moment_muB": 0.0}, "RPBE": {"guest_Hirshfeld_moment_muB": 0.0}, "change_in_work_of_separation_eV_per_guest": {"r²SCAN": -0.06, "PBEsol": -0.03, "RPBE": 0.0}, "at_this_coverage": {"r²SCAN": {"J_m2": -0.01, "percent_of_the_clean_work": -0.5}}, "agreement": "In r²SCAN it lowers the work of separation of the interface. In PBEsol and RPBE the value is within 0.05 eV of zero. They span 0.06 eV, or 100% of the largest."}, "with_the_guest_on_the_face_of_the_other_material": {"form": "added, 1.9 Å beyond the outermost plane of the face of TiN", "r²SCAN": {"guest_to_neighbours_A": {"N": [1.92]}, "largest_move_of_the_host_A": 0.12, "guest_Bader_charge_e": 0.37, "guest_Hirshfeld_moment_muB": 1.32, "change_in_work_function_eV": 0.01, "segregation_energy_eV": 3.18}, "PBEsol": {"guest_Hirshfeld_moment_muB": 1.25}, "RPBE": {"guest_Hirshfeld_moment_muB": 1.29}, "change_in_work_of_separation_eV_per_guest": {"r²SCAN": 3.43, "PBEsol": 3.66, "RPBE": 3.5}, "at_this_coverage": {"r²SCAN": {"J_m2": 0.69, "percent_of_the_clean_work": 29.1}}, "agreement": "The methods agree on the sign. In r²SCAN, PBEsol and RPBE it raises the work of this parting, which isn't the easiest. They span 0.23 eV, or 6% of the largest."}}, "structure": {"about": "The lowest form at the interface, relaxed in r²SCAN, in Å, from the guest outwards. The interface is normal to z.", "cell": [[6.301, 6.301, 0.0], [-6.301, 6.301, 0.0], [-0.391, -0.391, 23.641]], "atoms": "Ti 0.00 0.00 0.00; N 0.00 0.00 2.30; Mo -1.49 -1.48 -1.88; Mo 1.49 -1.48 -1.88; Mo -1.48 1.49 -1.88; Mo 1.49 1.49 -1.88; Ti 0.00 -2.04 2.40; Ti -2.05 0.00 2.40; Ti 2.04 0.01 2.40; Ti 0.00 2.05 2.40; Mo 2.23 -2.23 0.40; Mo -2.23 -2.23 0.41; Mo -2.23 2.23 0.40; Mo 2.23 2.23 0.40; Mo 0.00 0.00 -3.38; Mo 0.00 -3.47 0.01; Mo 3.48 0.01 0.02; Mo -3.48 0.00 0.02; Mo 0.00 3.49 0.02; N 2.11 -2.10 2.43; N -2.11 2.11 2.43; N -2.11 -2.10 2.44; N 2.11 2.11 2.44; Ti 0.00 0.00 4.52; Mo 0.00 -3.19 -3.31; Mo -3.19 0.00 -3.31; Mo 3.19 0.00 -3.31; Mo 0.00 3.19 -3.31; N 4.18 0.00 2.22; N 0.00 4.19 2.23; N 0.00 -4.18 2.24; N -4.18 0.00 2.24; N 2.11 0.00 4.49; N 0.00 2.12 4.49; N 0.00 -2.11 4.50; N -2.11 0.00 4.50; Mo 1.66 -4.64 -1.71; Mo 4.65 1.66 -1.71; Mo 4.65 -1.65 -1.71; Mo 1.65 4.65 -1.71; Ti 4.26 -2.03 2.40; Ti -2.04 -4.26 2.41; Ti -4.26 -2.03 2.41; Ti 2.04 -4.26 2.41; Ti 2.10 -2.10 4.45; Ti -2.10 2.10 4.45; Ti -2.10 -2.09 4.47; Ti 2.10 2.10 4.47; Mo -1.58 -1.58 -4.92; Mo 1.58 -1.58 -4.93; Mo -1.58 1.58 -4.93; Mo 1.58 1.59 -4.93; Mo 3.15 -3.15 -3.30; Mo 3.15 3.15 -3.30; Ti 4.23 0.01 4.45; Ti 0.00 4.23 4.45; Ti 0.00 -4.22 4.48; Ti -4.23 0.00 4.48; Mo 6.31 0.01 -0.60; N 4.20 -2.10 4.45; Mo 0.00 0.00 -6.47; N -2.10 -4.19 4.48; N -4.20 -2.10 4.48; N 2.10 -4.20 4.48; N 0.00 0.00 6.60; Ti 0.00 -6.30 1.99; Ti 2.12 -0.02 6.61; Ti -0.02 2.12 6.61; Mo 1.58 -4.72 -4.89; Mo 4.72 1.58 -4.89; Ti -0.02 -2.10 6.66; Mo 4.72 -1.57 -4.89; Ti -2.10 -0.01 6.66; Mo 1.58 4.73 -4.89; Mo 6.30 0.00 -3.35; Mo 0.00 -3.16 -6.46; Mo -3.16 0.00 -6.46; Mo 3.16 0.00 -6.47; Mo 0.00 3.16 -6.47; N 2.10 2.10 6.59; N 2.09 -2.10 6.62; N -2.10 2.09 6.62; N -2.10 -2.09 6.64; N 0.00 -6.30 4.44; N 0.00 -4.20 6.59; N 4.20 0.01 6.59; N -4.20 0.00 6.59; N 0.01 4.21 6.59; Mo 3.15 -3.15 -6.46; Mo 3.15 3.15 -6.46; Ti 2.12 -4.18 6.59; Ti -2.10 -4.17 6.61; Ti -4.18 -2.10 6.61; Ti 4.19 -2.10 6.59; Mo -1.58 -1.58 -8.02; Mo 1.58 -1.57 -8.07; Mo -1.58 1.59 -8.07; Mo 1.58 1.58 -8.08; Ti 0.07 0.07 8.63; N 2.14 -0.01 8.76; N -0.01 2.14 8.76; Mo 6.30 0.00 -6.46; N -0.03 -2.11 8.87; N -2.11 -0.03 8.87; Ti -0.01 -6.31 6.61; Ti 2.06 2.06 8.67; Ti 2.05 -2.09 8.76; Ti -2.09 2.06 8.76; Ti -2.09 -2.09 8.76; Mo 1.57 -4.73 -8.06; Mo 4.72 1.57 -8.07; Mo 1.57 4.73 -8.07; Mo 4.73 -1.57 -8.08; Mo 0.01 0.01 -9.60; Ti 4.21 0.02 8.68; Ti 0.02 4.22 8.68; Ti 0.05 -4.25 8.66; Ti -4.26 0.05 8.66; N 4.21 -2.09 8.56; N 2.13 -4.17 8.75; N -2.12 -4.18 8.77; N -4.18 -2.12 8.77; Mo 0.01 -3.16 -9.60; Mo -3.17 0.01 -9.60; Mo 3.16 0.00 -9.62; Mo 0.00 3.16 -9.62; Mo 3.14 3.14 -9.61; Mo 3.16 -3.14 -9.61; N -0.02 -6.31 8.76; Mo -0.58 -0.57 10.99; Mo 2.65 -0.34 10.91; Mo -0.35 2.65 10.91; Mo -1.58 -1.58 -11.06; Mo 1.60 -1.57 -11.21; Mo -1.58 1.60 -11.21; Mo 1.57 1.58 -11.24; Mo -0.50 -3.31 10.96; Mo -3.32 -0.49 10.96; Mo 6.29 -0.01 -9.62; Mo 2.92 2.92 10.92; Mo 2.66 -3.64 10.90; Mo 1.57 -4.73 -11.23; Mo 4.73 1.56 -11.24; Mo 1.56 4.73 -11.24; Mo 4.72 -1.57 -11.29; Mo 5.97 -0.33 10.92"}, "run_times": ["relaxations with the learned potential PET-MAD, which propose the guest's sites, 3 runs (128 to 146 atoms): 99 to 275 s each on 16 vCPUs (AMD EPYC).", "r²SCAN relaxation, 13 runs (128 to 146 atoms): 151 to 1,041 s each on 8 vCPUs (AMD EPYC, Intel Xeon).", "r²SCAN single point, with a search for lower electronic states, in the DFT code, 7 runs (128 to 147 atoms): 35 to 138 s each on one H200.", "r²SCAN single point, with a search for lower electronic states, in the DFT code, 7 runs (128 to 146 atoms): 604 to 1,881 s each on 16 vCPUs (AMD EPYC, Intel Xeon).", "PBEsol stresses of the perfect crystal, for its lattice, in the DFT code (1 atoms): 5 s on 16 vCPUs (AMD EPYC).", "PBEsol single point, with a search for lower electronic states, in the DFT code, 4 runs (128 to 147 atoms): 23 to 40 s each on one H200.", "PBEsol single point, with a search for lower electronic states, in the DFT code (128 atoms): 269 s on 16 vCPUs (AMD EPYC).", "RPBE stresses of the perfect crystal, for its lattice, in the DFT code (1 atoms): 4 s on 16 vCPUs (AMD EPYC).", "RPBE single point, with a search for lower electronic states, in the DFT code, 6 runs (128 to 147 atoms): 24 to 41 s each on one H200.", "RPBE single point, with a search for lower electronic states, in the DFT code (128 atoms): 164 s on 16 vCPUs (AMD EPYC).", "PBEsol single point, with a search for lower electronic states, in the DFT code, 2 runs (146 atoms): 28 to 34 s each on one H100.", "r²SCAN relaxation, 7 runs (146 to 147 atoms): 17 to 34 s each on one H200."]}